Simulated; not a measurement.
{"step": "Al(CH3)3Cl* → Al(CH3)3* + Cl*", "face": "Rh(211)", "about": "Part of a network of reactions for the thermal atomic layer deposition of Rh on itself. The slab was cut from the crystal at rev-vdW-DF2's lattice (a = 3.811 Å), and is 8.4 Å thick, with its lowest 50% of atoms held. It has (111) terraces three atoms wide, between (100) steps. In rev-vdW-DF2's tests of this slab with Cl, CO and an adatom, a finer k-mesh than the energies' moved an energy of adsorption by up to 0.02 eV (1.3%), a wider cell (where the site was the same) by 0.006 eV (0.4%), and more held layers by 0.03 eV (1.7%), where the percentages are of those energies' mean size. The clean slab has no moment in rev-vdW-DF2, but r²SCAN+rVV10 has a magnetic state that is 2 meV an atom lower, which isn't used.", "method": "Plane-wave PAW DFT in our DFT code. rev-vdW-DF2 made the structures and vibrations, from starts that learned potentials proposed, and r²SCAN+rVV10, optB88-vdW and RPBE are single points on those structures. optB88-vdW is close kin to rev-vdW-DF2, so their agreement shows little, and RPBE has no dispersion, so it binds large fragments too weakly. A star marks what is adsorbed. Each fragment is alone in its cell on a clean face, where a film that grows is crowded and rough. Energies are electronic, with no zero-point energy unless they say so. The slab is Rh72, with its lowest 36 atoms held, in a cell of 1.07 nm² by 27.5 Å, with a dipole correction. Its k-mesh is 2×2 shifted for structures and 3×3 for energies, which are extrapolated from a Gaussian smearing of 0.2 eV. Each energy had a search for lower electronic states. rev-vdW-DF2's also tested for a magnet, and the other methods have spin only where it found one. Wavenumbers are with the slab held still, so by the reduced mass the stretch of a bond to one of its atoms is too low, by up to about half where that atom is much the lighter. Reactants and products are each at their lowest found, and apart, from runs that aren't among those timed here. For a metal complex that any cycle doses, a whole silane, H2, O2, O3 and N2O, that is only among the forms in which it lands from the gas. Atoms count as bonded within 1.22 times the sum of their covalent radii plus 0.1 Å, and hollows of different stacking aren't told apart.", "search": "The learned potential PET-MAD began 18 scans and 40 guesses with the bonds half made, and refined the lowest, which it also tried at 24 other places. Another learned potential climbed from 32 copies of the lowest tops. DFT tried 2 of the lowest paths, and a lower one may exist. Moves between sites and conformers are taken to be faster than the step. One calculator jumped between all these structures, which is the likely cause of any warning on its trajectory's energy.", "known_errors": ["Against 15 barriers of small molecules on Ru, Rh, Ir and NiAl, derived from measurements (three are those of functionals that match molecular beams, one of them RPBE), the mean absolute error was 0.41 eV (46% of the mean size) in rev-vdW-DF2, 0.50 (55%) in r²SCAN+rVV10, 0.35 (39%) in optB88-vdW and 0.16 (18%) in RPBE. On average rev-vdW-DF2 put the 7 from the gas 0.56 eV (77%) too low, the 5 splittings on the surface 0.29 eV (31%) too low and the 3 recombinations 0.28 eV (22%) too high. In rev-vdW-DF2, 29 differences between them of over 0.2 eV (0.87 on average) were 58% off, and 86% had the right sign. So rev-vdW-DF2 missed our pass mark (0.2 eV and 25%, with differences under 50% off and 85% right in sign). RPBE met it. Trends between faces are barely tested. No measured case had a halogen, a precursor or a large ligand, or was on Mo or a silicide.", "In all 26 whole reactions that were checked against tabulated enthalpies (of metal halides, carbonyls and RuO₄), all four methods put the way from the gaseous precursor to the film too far uphill, by a mean 1.6 to 1.9 eV a molecule (47% to 57% of the mean size). Their spread doesn't show this error, and how it's shared among the steps is unknown.", "A random 162 steps were searched again on PET-MAD alone, about three times as hard and from another seed. In rev-vdW-DF2 its top was over 0.1 eV lower (about 14% of a typical barrier) in 24, and that much higher in 11. Only 10 of the lower ones were converged saddles that lead to the products, and those were at most 0.5 eV lower.", "As a test of the program alone, VASP made r²SCAN+rVV10 single points on the same structures for 1099 steps of smaller fragments without spin. Its barriers differed from our DFT code's by a mean 0.004 eV (0.6% of their mean size), and by at most 0.03."], "outcome": "The top is a saddle that was converged on DFT's forces, with a negative curvature along its mode. DFT relaxations from its two sides gave the structures before and after it. Those could stop at 0.05 eV/Å, so either may be a shelf and no true minimum. The saddle's mode hardly changes the reacting Al–Cl distance, so it's mainly another motion, such as a turn, a slide or an approach to the slab.", "top_above_the_reactants_eV": {"rev-vdW-DF2": 0.19, "r²SCAN+rVV10": 0.22, "optB88-vdW": 0.18, "RPBE": 0.06, "range": "0.16 eV, 98% of their mean size (0.04 eV without RPBE)"}, "reaction_energy_eV": {"rev-vdW-DF2": -1.3, "r²SCAN+rVV10": -1.46, "optB88-vdW": -1.14, "RPBE": -0.88, "range": "0.58 eV, 49% of their mean size (0.32 eV without RPBE)", "signs": "agree"}, "rates": {"about": "By transition-state theory, at kT/h over the highest in free energy of the top and the two sides, with no tunnelling, diffusion or count of equivalent paths. Where two fragments meet, a constant is per site, and is to be multiplied by both coverages. The adsorbate's atoms vibrate harmonically on a rigid slab, with imaginary modes and those under 50 cm⁻¹ raised to that, which understates the entropy of what is loosely bound.", "°C": [200, 300, 400], "forward": {"rev-vdW-DF2_zero_point_change_to_the_top_eV": -0.02, "rev-vdW-DF2_prefactor_over_the_top_at_300_°C_per_s": "6.1e+12", "log10_rate_constant_per_s": {"rev-vdW-DF2": [10.9, 11.3, 11.5], "r²SCAN+rVV10": [10.6, 11.0, 11.3], "optB88-vdW": [11.1, 11.4, 11.6], "RPBE": [12.4, 12.5, 12.5], "range": [1.8, 1.5, 1.2], "range_without_RPBE": [0.5, 0.4, 0.3]}}, "backward": {"rev-vdW-DF2_zero_point_change_to_the_top_eV": -0.04, "rev-vdW-DF2_prefactor_over_the_top_at_300_°C_per_s": "4.4e+13", "log10_rate_constant_per_s": {"rev-vdW-DF2": [-1.9, 0.9, 2.8], "r²SCAN+rVV10": [-3.8, -0.7, 1.4], "optB88-vdW": [0.0, 2.4, 4.1], "RPBE": [4.0, 5.8, 7.0], "range": [7.8, 6.5, 5.6], "range_without_RPBE": [3.8, 3.1, 2.7]}}}, "in_rev-vdW-DF2": {"apart": {"Al(CH3)3Cl*": "C to 1 Rh (×2); Cl to 1 Rh", "Al(CH3)3*": "Al to 4 Rh; C to 1 Rh (×3); H to 1 Rh", "Cl*": "Cl to 2 Rh"}, "along_the_path": {"before": {"eV_against_the_top_on_the_structures_mesh": -0.09, "parting_Al1–Cl14_Å": 2.55, "bonded": "C to 1 Rh; Cl to 2 Rh"}, "top": {"eV_against_the_top_on_the_structures_mesh": 0.0, "parting_Al1–Cl14_Å": 2.6, "bonded": "C to 1 Rh; H to 1 Rh; Cl to 2 Rh"}, "after": {"eV_against_the_top_on_the_structures_mesh": -1.5, "parting_Al1–Cl14_Å": 3.26, "bonded": "Al to 3 Rh; C to 1 Rh; C to 2 Rh; H to 1 Rh; Cl to 2 Rh"}}, "at_the_top": {"bonds_to_the_slab_Å": {"C10–Rh(s)": [2.48], "H12–Rh(s)": [1.9], "Cl14–Rh(s)": [2.4, 2.45]}, "own_bonds_Å": {"Al1–C2": 1.98, "Al1–C6": 1.97, "Al1–C10": 2.02, "C10–H12": 1.15, "Al1–Cl14": 2.6}, "bader_charge_e": -0.41, "bader_charges_e": {"Al1": 2.27, "C2": -0.7, "C6": -0.69, "C10": -0.72, "Cl14": -0.55}, "work_function_eV": {"clean": 5.15, "with_it": 5.13}, "d_band_centre_of_the_bonded_atoms_when_clean_eV": -1.59, "largest_move_of_a_slab_atom_Å": 0.06, "wavenumbers_cm-1": "146i 31 55 66 81 93 119 121 139 151 159 168 217 237 312 482 506 538 569 586 609 649 677 688 1119 1151 1168 1324 1337 1376 1399 1406 1503 2404 2708 2900 2916 2923 2967 2973 2994 3012", "structure_Å": "Al1 0.00 0.00 2.97; C2 -1.21 -1.40 2.27; H3 -0.81 -1.94 1.37; H4 -2.22 -1.03 2.01; H5 -1.35 -2.20 3.02; C6 -0.28 0.63 4.81; H7 0.30 1.54 5.04; H8 -1.34 0.85 5.02; H9 0.04 -0.14 5.52; C10 1.96 -0.09 2.49; H11 2.47 -0.39 3.43; H12 2.34 -0.97 1.86; H13 2.45 0.86 2.20; Cl14 -0.89 2.25 2.01; Rh(s) 2.03 -0.49 0.05; Rh(s) -2.17 2.93 0.04; Rh(s) -0.04 1.22 0.01"}}, "notes": ["Past the top further bonds part, to give Al(CH3)2* + CH3* + Cl*, so the path doesn't end at the equation's products, and any backward rate follows only from detailed balance."], "doubts": ["Some of these results are doubtful; see the notes after them."], "notes_on_the_results": {"doubts": ["Al(CH3)3Cl* has a pose 0.72 eV lower in rev-vdW-DF2 that counts as broken, though its Al–C distance is only 2.72 Å, so its energy depends on where a bond is taken to end."]}, "run_times": ["a search for a fragment's poses with the learned potential PET-MAD (86 atoms): 1,063 s on 16 vCPUs (AMD EPYC).", "a search for a step's saddles with the learned potential PET-MAD (86 atoms): 1,639 s on 16 vCPUs (Intel Xeon).", "rev-vdW-DF2 search for a saddle and its ends in our DFT code, with the learned potential PET-MAD choosing the steps, 2 runs (86 atoms): 541 to 1,262 s each on 16 vCPUs (Intel Xeon).", "rev-vdW-DF2 relaxation of a slab in our DFT code (72 atoms): 34 s on 16 vCPUs (AMD EPYC).", "rev-vdW-DF2 single point on a slab in our DFT code, with a search for lower electronic states, 3 runs (72 to 86 atoms): 21 to 812 s each on 16 vCPUs (AMD EPYC, Intel Xeon).", "r²SCAN+rVV10 single point on a slab in our DFT code, with a search for lower electronic states, 2 runs (72 to 86 atoms): 139 to 579 s each on 16 vCPUs (AMD EPYC, Intel Xeon).", "optB88-vdW single point on a slab in our DFT code, with a search for lower electronic states, 2 runs (72 to 86 atoms): 38 to 65 s each on 16 vCPUs (AMD EPYC).", "RPBE single point on a slab in our DFT code, with a search for lower electronic states, 2 runs (72 to 86 atoms): 29 to 88 s each on 16 vCPUs (AMD EPYC, Intel Xeon).", "searches for saddles and their ends with a learned potential, and not DFT (86 atoms): 26 s on one shared H100.", "rev-vdW-DF2 force constants of an adsorbate by finite differences in our DFT code, 3 runs (86 atoms): 539 to 671 s each on 16 vCPUs (AMD EPYC, Intel Xeon)."]}